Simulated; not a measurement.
{"formula": "Eu4CmO(BO3)3", "space_group": "Cm", "property": "band gap", "method": {"name": "HSE06, without phonons or spin–orbit coupling", "program": "our DFT code", "known_error": "In our tests on three rock-salt chalcogenides of divalent europium, HSE06's gap was 1 to 1.5 eV narrower than the measured one, and we have no test on its other compounds."}, "notes": ["With divalent europium this gap depends on the code: VASP's is usually about 0.3 eV narrower than our DFT code's.", "HSE06 with spin–orbit coupling isn't set up here for magnets.", "Coordinates of k are in the reciprocal axes of the conventional cell.", "The remaining notes are on the crystal's structure and ground state.", "Nearly all the compounds of Cm from which the hull is built are copies of like elements' compounds, so a missing competing phase is likelier than usual.", "r²SCAN can make the volume of a compound of divalent Eu 5% too small.", "r²SCAN puts europium's filled 4f states too high, so the real gap may be much wider than r²SCAN's.", "r²SCAN can choose the wrong magnetic order, or give one to a crystal that really has none."], "caution": "The crystal's structure or ground state is in some doubt; see the notes after the results.", "structure": {"cell": {"a": 8.401, "b": 16.496, "c": 3.747, "beta": 101.73}, "sites": [["Eu", "4b", 0, 0.1105, 0], ["Eu", "4b", 0.1142, 0.3175, 0.3204], ["Cm", "2a", 0.3624, 0, 0.6739], ["B", "2a", 0.7316, 0, 0.3712], ["B", "4b", 0.3064, 0.1928, 0.7533], ["O", "2a", 0.198, 0, 0.1001], ["O", "2a", 0.5633, 0, 0.2851], ["O", "4b", 0.1531, 0.1727, 0.5648], ["O", "4b", 0.3158, 0.4275, 0.4151], ["O", "4b", 0.3311, 0.2638, 0.9489], ["O", "4b", 0.4369, 0.1413, 0.7419]], "relaxed_in": "r²SCAN", "starting_structure": "a guess, made by putting other elements into another crystal's structure, with its cell estimated from like compounds, by learned potentials and a fit to DFT's volumes"}, "values": {"band_gap_eV": 1.76, "gap_type": "direct", "valence_top_at": "Γ", "conduction_bottom_at": "Γ", "least_direct_gap_eV": 1.76, "band_gap_with_spin_orbit_eV": null}, "ground_state": {"method": "r²SCAN", "program": "our DFT code", "energy_above_hull_meV_per_atom": 22, "band_gap_eV": 0.11, "band_gap_with_spin_orbit_eV": 0.0, "magnetic_order": "ferrimagnetic"}, "notes_on_the_results": {"notes": ["Both edges belong to the majority spin.", "The valence bands are as high at a point near k = (0.33, 0, 0), to within 0.01 eV.", "The remaining notes are on the crystal's structure and ground state.", "Going by its formulas, the lowest mixture of competing phases holds more trivalent Eu than the crystal does. r²SCAN binds that ion too weakly, and so puts the crystal too low against that mixture."]}, "run_times": {"this_property": ["Our DFT code, HSE06 single point with band energies (18 atoms, 32 k-points, bands at 3 k-points, spin-polarised): 5.7 min on 16 vCPUs (Intel Xeon)."]}}